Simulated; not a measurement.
{"formula": "Cs2OsO5", "space_group": "Fmm2", "property": "band gap", "method": {"name": "HSE06, without phonons or spin–orbit coupling, but for the values that name the coupling", "program": "dft", "known_error": "In our tests on 13 compounds of Ru, Rh or Os without moments, to which it gave under 2.3 eV, HSE06's gap was always wider than the measured one, by 0.35 eV on average."}, "notes": ["The change that spin–orbit coupling makes to the gap is from HSE06 made self-consistent with it.", "Coordinates of k are in the reciprocal axes of the conventional cell."], "structure": {"cell": {"a": 8.793, "b": 10.019, "c": 8.343}, "sites": [["Cs", "8b", 0.25, 0.25, 0], ["Os", "4a", 0, 0, 0.2613], ["O", "4a", 0, 0, 0.4701], ["O", "8c", 0, 0.1806, 0.245], ["O", "8d", 0.1815, 0, 0.1692]], "relaxed_in": "r²SCAN+rVV10", "starting_structure": "a calculated one from the Alexandria database"}, "values": {"band_gap_eV": 3.09, "gap_type": "indirect", "valence_top_at": "zone-boundary point k = (0, 1, 0)", "conduction_bottom_at": "zone-boundary point k = (0, 0, 1)", "least_direct_gap_eV": 3.25, "least_direct_gap_at": "zone-boundary point k = (0, 0, 1)", "band_gap_with_spin_orbit_eV": 3.01, "least_direct_gap_with_spin_orbit_eV": 3.18}, "ground_state": {"method": "r²SCAN+rVV10", "program": "dft", "energy_above_hull_meV_per_atom": 32, "band_gap_eV": 2.09, "band_gap_with_spin_orbit_eV": 2.02, "magnetic_order": "none"}, "notes_on_the_results": {"notes": ["The remaining notes are on the crystal's structure and ground state.", "The crystal lies 32 meV per atom above another structure of this formula, one built by analogy with a form of K₂OsO₅, in space group P6_3/m."]}, "run_times": {"this_property": ["HSE06 single point with band energies, 2 runs (8 atoms): 8 s (4×4×4 k-mesh, bands at 1 k-point) and 9 s (3×3×3 k-mesh, bands at 2 k-points) on 16 vCPUs.", "HSE06+SOC single point with band energies (8 atoms, 3×3×3 k-mesh, bands at 2 k-points): 66 s on 16 vCPUs (Intel Xeon).", "Together these used 22 vCPU-minutes."]}}